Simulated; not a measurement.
{"formula": "Ni2Si", "space_group": "Pnma", "property": "relaxed structure and formation energy", "method": {"name": "r²SCAN", "program": "dft", "known_error": "On alloys and other crystals with few anions or none in our tests, it missed measured formation enthalpies by 0.05 eV per atom and volumes by 1.5% on average."}, "notes": ["A learned potential took the relaxation's first steps, and DFT finished it. No distortion of lower symmetry was looked for, except any that an order of spins or orbitals brings, so the crystal may be unstable against one.", "The hull is built from a list of measured and predicted phases of these elements, in the same method. Most of those were relaxed by a learned potential and then loosely by DFT, which in a few left the potential's cell as it was.", "In our tests the cohesive energies of 22 transition metals missed by 0.4 eV per atom on average, and a compound carries its elements' errors in proportion.", "The states at the Fermi level are averaged over about 0.1 eV.", "A label such as Ni1 counts that element's sites, in the structure's order.", "The formation energy is relative to ferromagnetic fcc Ni and diamond Si."], "caution": "Some of these results are doubtful; see the notes after them.", "structure": {"cell": {"a": 4.935, "b": 3.698, "c": 7.006}, "sites": [["Ni", "4c", 0.042, 0.25, 0.2058], ["Ni", "4c", 0.1707, 0.25, 0.56], ["Si", "4c", 0.2102, 0.25, 0.8857]], "relaxed_in": "r²SCAN", "before_relaxation": {"source": "a measured one from the Crystallography Open Database", "space_group": "Pnma", "cell": {"a": 4.99, "b": 3.72, "c": 7.06}, "sites": [["Ni", "4c", 0.042, 0.25, 0.203], ["Ni", "4c", 0.175, 0.25, 0.563], ["Si", "4c", 0.237, 0.25, 0.886]]}}, "values": {"formation_energy_eV_per_atom": -0.529, "energy_above_hull_meV_per_atom": 0, "cohesive_energy_eV_per_atom": 5.19, "band_gap_eV": 0.0, "states_at_fermi_level_per_eV_per_atom": 0.47, "unenhanced_sommerfeld_coefficient_mJ_per_K2_per_mol_of_atoms": 1.11, "density_g_per_cm3": 7.56, "volume_Å3_per_atom": 10.65, "magnetic_order": "none", "dimensions_of_bonding": 3, "is_polar": false, "nearest_neighbours_Å": {"Ni–Si": 2.29}, "neighbours": {"Ni1": "5 Si (2 at 2.32, 1 at 2.39 and 2 at 2.55 Å) and 8 Ni at 2.54 to 2.69 Å", "Ni2": "5 Si (3 at 2.29, 1 at 2.30 and 1 at 2.69 Å) and 8 Ni at 2.54 to 2.69 Å", "Si": "10 Ni at 2.29 to 2.69 Å"}, "shortest_distances_of_other_pairs_Å": {"Si–Si": 3.12}, "lowest_mixture_of_other_formulas": [{"formula": "Ni5Si2", "space_group": "P6_3cm", "share_of_atoms": 0.583, "formation_energy_eV_per_atom": -0.472, "structure_is_by_analogy": true}, {"formula": "Ni3Si2", "space_group": "Cmcm", "share_of_atoms": 0.417, "formation_energy_eV_per_atom": -0.504, "structure_is_from": "the Materials Project"}], "energy_above_that_mixture_meV_per_atom": -44}, "measured": ["Measured at an unlisted temperature: a = 4.990 Å, b = 3.720 Å and c = 7.060 Å (Toman, Acta Crystallographica 5, 329, 1952; COD 2310985). The relaxed volume is 2.4% smaller. In the measured cell, the relaxed fractional coordinates put every atom within 0.14 Å of its measured place.", "The measured enthalpy of formation is −0.486 eV per atom, taken here to be of the form with space group Pnma (quoted by Connétable and Thomas, Journal of Alloys and Compounds, 2011).", "The measured hardness is 6.08 GPa, a Vickers hardness, under 0.196 N, by indentation, on an arc-melted polycrystal (Han et al., Scientific Reports, 2015).", "The measured linear thermal expansion is 13.8 × 10⁻⁶/K, along a, from room temperature to about 1,173 K, by x-ray diffraction, on a powder (Geenen et al., 2016). Expansion usually quickens as a crystal warms, so a value that takes in higher temperatures tends to lie above the one at 300 K. In this crystal's measurements the axes have been renamed where needed, so that a, b and c should be those of about 4.99, 3.72 and 7.06 Å. The papers and the calculated cell may name them otherwise.", "The measured linear thermal expansion is 19.4 × 10⁻⁶/K, along b, from room temperature to about 1,173 K, by x-ray diffraction, on a powder (Geenen et al., 2016). Expansion usually quickens as a crystal warms, so a value that takes in higher temperatures tends to lie above the one at 300 K. In this crystal's measurements the axes have been renamed where needed, so that a, b and c should be those of about 4.99, 3.72 and 7.06 Å. The papers and the calculated cell may name them otherwise.", "The measured linear thermal expansion is 18.4 × 10⁻⁶/K, along c, from room temperature to about 1,173 K, by x-ray diffraction, on a powder (Geenen et al., 2016). Expansion usually quickens as a crystal warms, so a value that takes in higher temperatures tends to lie above the one at 300 K. In this crystal's measurements the axes have been renamed where needed, so that a, b and c should be those of about 4.99, 3.72 and 7.06 Å. The papers and the calculated cell may name them otherwise.", "A measured enthalpy of formation is usually for about 298 K, and from the elements in their standard states. It includes zero-point motion and the heat that the compound and its elements take up from 0 K, which a calculated formation energy leaves out.", "Measured: band gap 0 eV (metallic, no gap).", "Measured: density 7.4 g/cm³ (300 K).", "Measured: density 7.2 g/cm³ (290 K).", "Measured: density 7.51 g/cm³ (orthorhombic, calculated from X-ray lattice constants).", "Measured: formation enthalpy -34.1 kcal/mol (orthorhombic, 298 K).", "Measured: formation enthalpy -132 kJ/mol (anti-PbCl2 type, low-temperature form, 298 K).", "Measured: volume 10.87 Å³/atom (diffraction).", "Measured: volume 10.92 Å³/atom (diffraction)."], "notes_on_the_results": {"notes": ["Another structure of this formula, one built by analogy with a form of Pd₂Si, in space group P-62m, lies 2 meV per atom above the crystal, which counts as a tie, and has nearly the same volume.", "The relaxed crystal is itself among the listed phases, one from the Materials Project, and the Materials Project or the COD lists a sample in its space group.", "No lower state came from starting with parallel spins."]}, "run_times": {"relaxation_and_ground_state": ["r²SCAN single point, 5 runs (12 atoms): from 8 s (240 k-points, light settings) to 64 s (240 k-points, spin-polarised, light settings) on 4 vCPUs, summing to 3.2 min.", "r²SCAN relaxation (12 atoms, 288 k-points, 6 steps): 31 s on 16 vCPUs (AMD EPYC).", "r²SCAN single point with band energies (12 atoms, 336 k-points, bands at 310 k-points): 19 s on 16 vCPUs (AMD EPYC).", "Together these used 26 vCPU-minutes."]}}